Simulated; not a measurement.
{"formula": "YbCmS3", "space_group": "Cmcm", "property": "band gap", "method": {"name": "HSE06, without phonons or spin–orbit coupling", "program": "dft", "known_error": "We have no test on such magnets, and in our tests on four magnetic dioxides of actinides HSE06 missed the measured gap by 0.3 eV on average."}, "notes": ["The least direct gap is taken within one spin.", "HSE06 with spin–orbit coupling isn't set up here for magnets.", "Spin–orbit coupling, which is left out, splits a partly filled f shell, and may change this gap markedly.", "Coordinates of k are in the reciprocal axes of the conventional cell.", "The remaining notes are on the crystal's structure and ground state.", "Rough estimates, from structures that learned potentials relaxed, put some other structures of this formula higher, and DFT didn't calculate them.", "Nearly all the compounds of Cm from which the hull is built are copies of like elements' compounds, so a missing competing phase is likelier than usual.", "r²SCAN binds trivalent Yb too weakly, by about 0.6 eV for each Yb atom beyond its usual error, and divalent YbCl₂ by 0.4, in our tests against measurement. It also puts Yb's filled 4f levels too high, which narrows the gap of a compound of divalent Yb or closes it.", "r²SCAN can give a metal moments that are too large, or that the real one lacks, and can choose the wrong order."], "caution": "The crystal's structure or ground state is in some doubt; see the notes after the results.", "structure": {"cell": {"a": 3.853, "b": 12.574, "c": 9.457}, "sites": [["Yb", "4a", 0, 0, 0], ["Cm", "4c", 0, 0.2515, 0.25], ["S", "4c", 0, 0.9089, 0.25], ["S", "8f", 0, 0.356, 0.5675]], "relaxed_in": "r²SCAN", "starting_structure": "a guess, made by putting other elements into another crystal's structure, with its cell estimated from like compounds, by learned potentials and a fit to DFT's volumes"}, "values": {"band_gap_eV": 1.54, "gap_type": "between opposite spins", "valence_top_at": "Γ", "conduction_bottom_at": "zone-boundary point k = (0, 1, 0)", "least_direct_gap_eV": 1.86, "least_direct_gap_at": "Γ", "band_gap_with_spin_orbit_eV": null}, "ground_state": {"method": "r²SCAN", "program": "dft", "energy_above_hull_meV_per_atom": 28, "band_gap_eV": 0.0, "band_gap_with_spin_orbit_eV": 0.0, "magnetic_order": "ferrimagnetic", "kind_of_order_is_decided_in_this_method": false}, "notes_on_the_results": {"notes": ["The valence top is in the minority spin, and the conduction bottom in the other.", "The structure was relaxed as a metal's, since r²SCAN leaves it no gap.", "The remaining notes are on the crystal's structure and ground state.", "Two compounds that might be among its lowest competing phases, Yb₁₁Cm₄S₂₂ (structure by analogy, space group C2/m, with 37 atoms in its primitive cell) and Yb₃CmS₆ (structure by analogy, space group P2_1/m, with 20 atoms in its primitive cell), went uncalculated, so the energy above the hull may be too low.", "The magnetic order is undecided, since the lowest states are too close to rank with confidence.", "With an open 4f shell on Yb, the crystal may really have a gap: in our tests r²SCAN left none in NaYbS₂, to which HSE06 gave 2.2 eV."]}, "run_times": {"this_property": ["HSE06 single point with band energies (10 atoms, 96 k-points, bands at 4 k-points, spin-polarised): 20 min on 16 vCPUs (Intel Xeon)."]}}